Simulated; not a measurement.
{"formula": "SrCaAg4", "space_group": "Imm2", "property": "electric field gradients and quadrupole couplings", "method": {"name": "r²SCAN", "program": "dft", "known_error": "In our tests on 74 crystals, 83 quadrupole couplings of various elements lay typically 10% from the measured ones, and within 25% four times in five, though small ones can be far off."}, "notes": ["The gradients are for atoms at rest. Vzz is the tensor's principal value of largest size. A coupling is the size of eQVzz/h, for the isotope's tabulated quadrupole moment Q (Stone, IAEA, INDC(NDS)-0833, 2021). A site's number counts its element's sites in the structure's order."], "caution": "Some of these results are doubtful; see the notes after them.", "values": {"sites": {"Sr": {"Vzz_1e21_V_per_m2": 0.44, "asymmetry": 0.64, "isotope": "87Sr", "quadrupole_coupling_size_MHz": 3.22, "highest_NQR_line_MHz": 0.518}, "Ca": {"Vzz_1e21_V_per_m2": -0.18, "asymmetry": 0.14, "Vzz_axis": "along a", "isotope": "43Ca", "quadrupole_coupling_size_MHz": 0.181, "highest_NQR_line_MHz": 0.039}, "Ag1": {"Vzz_1e21_V_per_m2": 4.47, "asymmetry": 0.38}, "Ag2": {"Vzz_1e21_V_per_m2": 6.7, "asymmetry": 0.24}}}, "structure": {"cell": {"a": 4.769, "b": 7.524, "c": 8.131}, "sites": [["Sr", "2a", 0, 0, 0], ["Ca", "2b", 0, 0.5, 0.0897], ["Ag", "4d", 0, 0.1927, 0.3853], ["Ag", "4d", 0, 0.3025, 0.7118]], "relaxed_in": "r²SCAN", "starting_structure": "a calculated one from the Alexandria database"}, "ground_state": {"method": "r²SCAN", "program": "dft", "energy_above_hull_meV_per_atom": 7, "magnetic_order": "none"}, "notes_on_the_results": {"notes": ["At Ca, a coarser mesh of k-points changes the gradient by 18%.", "At Sr, Ag1 and Ag2, a coarser mesh of k-points may change the gradient by up to a quarter, or by 0.04 × 10²¹ V/m² where it is small."]}, "run_times": {"this_property": ["r²SCAN single point with electric field gradients (6 atoms, 2,916 k-points): 26 s on 16 vCPUs (AMD EPYC).", "r²SCAN single point with electric field gradients (6 atoms, 1,296 k-points): 39 s on 4 vCPUs (AMD EPYC).", "Together these used 9.5 vCPU-minutes."]}}